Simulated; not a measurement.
{"formula": "Y3Ga3Al", "space_group": "C2/m", "property": "magnetic moments under pressure", "method": {"name": "r²SCAN, from cells of slightly less and more volume with the shape and atoms relaxed, at 0 K", "program": "dft", "known_error": "In our tests of r²SCAN on three strongly magnetic metals, the net moment's fall with pressure was within 12% of the measured one in two of them, but three times too small in YFe₂, and in 29 crystals whose d ln m/d ln V was 1 or more, another meta-GGA found no magnetic order in half, and typically differed by a factor of two in the rest."}, "notes": ["The remaining notes are on the crystal's structure and ground state.", "r²SCAN can give a metal moments that are too large, or that the real one lacks, and can choose the wrong order."], "caution": "The crystal's structure or ground state is in some doubt; see the notes after the results.", "structure": {"cell": {"a": 10.888, "b": 4.324, "c": 14.156, "beta": 110.13}, "sites": [["Y", "4i", 0.0211, 0, 0.376], ["Y", "4i", 0.1046, 0, 0.9227], ["Y", "4i", 0.2406, 0, 0.224], ["Ga", "4i", 0.3717, 0, 0.4561], ["Ga", "4i", 0.3914, 0, 0.9254], ["Ga", "4i", 0.4678, 0, 0.7707], ["Al", "4i", 0.2617, 0, 0.6045]], "relaxed_in": "r²SCAN", "starting_structure": "a calculated one from the Alexandria database"}, "values": {"log_moment_slope_with_log_volume": 0.05, "hydrostatic_bulk_modulus_GPa": 76.2}, "ground_state": {"method": "r²SCAN", "program": "dft", "energy_above_hull_meV_per_atom": 7, "magnetic_order": "ferromagnetic", "kind_of_order_is_decided_in_this_method": false}, "notes_on_the_results": {"notes": ["With 2% less and more volume (steps of 0.02 in ln V), and the shape and atoms relaxed, in the same magnetic order, the pressure changes by +1.59 and −1.46 GPa, which is a bulk modulus of 76.2 GPa. Each 1% of volume changes a by 0.34%, b by 0.32% and c by 0.34%, and the angles too.", "The integral of the spin density's size, which is 0.21 μB per atom, changes by −0.12% when squeezed and by +0.08% when stretched, so d ln m/d ln V is 0.05. The net moment changes by 0.000 and −0.001 μB per formula unit.", "The remaining notes are on the crystal's structure and ground state.", "The magnetic order is undecided, since the lowest states are too close to rank with confidence."]}, "run_times": {"this_property": ["r²SCAN relaxation in a fixed cell, 7 runs (14 atoms, 288 k-points, spin-polarised): from 76 s (3 steps) to 2.8 min (4 steps) on 16 vCPUs (Intel Xeon), summing to 15 min."]}}